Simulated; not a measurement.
{"formula": "CrTi2Te4", "space_group": "C2/m", "property": "magnetic ground state among collinear orders", "method": {"name": "r²SCAN", "program": "dft", "known_error": "On metals of V to Ni other than oxides and halides in our tests, it told rightly whether a magnet has a net moment or is an antiferromagnet in 82 of 96, made strong magnets' net moments 14% too large on average, and gave moments to 13 of 22 that have no magnetic order. Its competing phases and elements may have used any of our builds. Put on one zero, their energies agreed within 0.13 meV per atom in nine of ten, but about one magnetic run in fifty ended in another state."}, "notes": ["The moments are spins alone, and a site's is that within a sphere whose radius is about 0.4 of its atom's shortest bond.", "A label such as Te1 counts that element's sites, in the structure's order.", "The values with spin–orbit coupling rest on a further run, with no atom moved and the spins started along c. All the others leave it out.", "The polarisation is averaged over about 0.1 eV.", "r²SCAN can give a metal moments that are too large, or that the real one lacks, and can choose the wrong order."], "caution": "Some of these results are doubtful; see the notes after them.", "structure": {"cell": {"a": 14.514, "b": 3.891, "c": 7.012, "beta": 116.44}, "sites": [["Cr", "2a", 0, 0, 0], ["Ti", "4i", 0.2559, 0, 0.2986], ["Te", "4i", 0.1109, 0, 0.45], ["Te", "4i", 0.3636, 0, 0.0231]], "relaxed_in": "r²SCAN", "starting_structure": "a calculated one from the Materials Project"}, "values": {"magnetic_order": "ferromagnetic", "kind_of_order_is_decided_in_this_method": true, "net_moment_μB_per_formula_unit": 6.0, "magnetisation_T": 0.39, "site_moments_μB": {"Cr": 3.63, "Ti": 1.04, "Te1": -0.09, "Te2": -0.12}, "spin_polarisation_at_fermi_level_percent": 100, "whole_band_gap_of_the_insulating_spin_eV": 0.41, "with_spin_orbit": {"sizes_of_spin_moments_μB": {"Cr": 3.63, "Ti": 1.04}, "net_spin_moment_μB_per_formula_unit": 6.03}, "without_it_on_the_same_k_points": {"sizes_of_spin_moments_μB": {"Cr": 3.62, "Ti": 1.04}, "net_spin_moment_μB_per_formula_unit": 6.0}, "list_of_orders": [{"order": "parallel spins", "energy_meV_per_magnetic_atom": 0}, {"order": "spins opposed in none of the Cr–Ti pairs at 3.35 Å, none of the Ti–Ti pairs at 3.50 Å and all at 4.55 Å", "energy_meV_per_magnetic_atom": 21}, {"order": "spins opposed in none of the Cr–Ti pairs at 3.35 Å, half of the Ti–Ti pairs at 3.50 Å and none at 4.55 Å", "energy_meV_per_magnetic_atom": 44}, {"order": "Cr opposed to Ti (spins opposed in all of the Cr–Ti pairs at 3.35 Å, none of the Ti–Ti pairs at 3.50 Å and none at 4.55 Å) (0.7 μB on Ti)", "energy_meV_per_magnetic_atom": 59}]}, "ground_state": {"method": "r²SCAN", "program": "dft", "energy_above_hull_meV_per_atom": 0}, "notes_on_the_results": {"notes": ["By their coarse meshes of k-points, the list's energies can be several meV off.", "Learned potentials relaxed some other structures of this formula and put them higher, and DFT didn't calculate them, so one may still be lower.", "This is the lowest state found from 14 collinear starts. The list's distances and energies, per Cr or Ti atom, are from rougher runs with fewer k-points, on the structure relaxed from parallel spins. With the two compared states relaxed and with the full k-points, the best other state lies 15.9 meV per Cr or Ti atom higher. The list leaves out further states, from +65 up.", "It is a half-metal, with its gap in the minority spin."]}}